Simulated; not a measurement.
{"formula": "K2YbMgAs2", "space_group": "P-4m2", "property": "band gap", "method": {"name": "HSE06, without phonons or spin–orbit coupling, but for the values that name the coupling", "program": "dft", "known_error": "In our tests on two compounds of divalent ytterbium, HSE06's gap without spin–orbit coupling was 0.3 and 0.85 eV narrower than the measured one."}, "notes": ["HSE06's band edges were sought on its k-mesh, at points where the ground state's bands lie at or near their edges, and where its own levels pointed to a narrower gap. So a place that symmetry doesn't fix is usually taken from those bands, and is only rough.", "The change that spin–orbit coupling makes to the gap is from HSE06 made self-consistent with it.", "HSE06 puts ytterbium's filled 4f levels too high, so a gap that starts from them is too narrow, and far too narrow with the coupling.", "Coordinates of k are in the reciprocal axes of the conventional cell.", "The remaining notes are on the crystal's structure and ground state.", "r²SCAN binds trivalent Yb too weakly, by about 0.6 eV for each Yb atom beyond its usual error, and divalent YbCl₂ by 0.4, in our tests against measurement.", "r²SCAN puts ytterbium's filled 4f states too high, so the real gap may be much wider than r²SCAN's.", "The ground state's two gaps alone don't show whether spin–orbit coupling has inverted the bands."], "values": {"band_gap_eV": 1.31, "gap_type": "indirect", "valence_top_at": "near k = (0.21, 0.21, 0)", "conduction_bottom_at": "Γ", "least_direct_gap_eV": 1.36, "least_direct_gap_at": "Γ", "band_gap_with_spin_orbit_eV": 0.81, "least_direct_gap_with_spin_orbit_eV": 0.87}, "structure": {"cell": {"a": 4.742, "c": 7.752}, "sites": [["K", "2g", 0, 0.5, 0.3666], ["Yb", "1a", 0, 0, 0], ["Mg", "1b", 0.5, 0.5, 0], ["As", "2g", 0, 0.5, 0.8044]], "relaxed_in": "r²SCAN+rVV10", "starting_structure": "a calculated one from the Open Quantum Materials Database"}, "ground_state": {"method": "r²SCAN+rVV10", "program": "dft", "energy_above_hull_meV_per_atom": 16, "band_gap_eV": 0.26, "band_gap_with_spin_orbit_eV": 0.1, "magnetic_order": "none"}, "run_times": {"this_property": ["HSE06 single point with band energies (6 atoms, 108 k-points, bands at 5 k-points): 2.4 min on 16 vCPUs (Intel Xeon).", "HSE06+SOC single point with band energies, 2 runs (6 atoms, 108 k-points): 5.0 min (bands at 2 k-points) and 7.3 min (bands at 3 k-points) on 16 vCPUs (Intel Xeon).", "Together these used 3.9 vCPU-hours."]}}